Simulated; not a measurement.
{"formula": "ZrO2", "space_group": "P2_1/c", "property": "a dopant's or impurity's charge states, levels and formation energy", "of": {"defect": "interstitial Co"}, "series": ["Guests between the atoms in ZrO2 (P2_1/c)", "Co between the atoms in different crystals"], "results": {"r²SCAN": {"method": {"name": "r²SCAN supercell at one k-point, searched from several starting structures in PBEsol, corrected for its size, and set against HSE06's band edges, with the energies of the states that are stable or nearly so from a larger supercell of 144 atoms", "program": "VASP 6.6.1 for the supercells and the alignment of the band edges, and our DFT code for the host's permittivities, gap in HSE06 and competing phases, with our own scripts for the search, the relaxations and the size correction", "known_error": "As it's run here, against 10 measured levels of interstitials (all in Si or Ge), this method was 0.08 eV off on average, or 7% of the gap (18% at worst), where guessing mid-gap is 27% off. Any that it didn't find in the gap (2) count as at its edge. That passed our mark. The tests of the method as it's run here weren't blind: the calculation, and our rules for which values count, were refined after results on those cases had been seen, though nothing was fitted to them. Formation energies were checked only for 8 interstitial 3d metals in Si, and were 0.43 eV (16%) from measured ones on average, and mostly too low.", "formation_energies": "They are VASP's, all lowered by 0.12 eV, which is our DFT code's difference from it on single points at a charge of +2, each with its own elements. That is because VASP's PAW files here are lighter. At a charge of −1 the shifted energy still lies about 0.12 eV below our DFT code's."}, "values": {"host_band_gap_in_HSE06_eV": 5.21, "stable_charges": [4, 3, 2, 1, 0, -1], "transition_levels": [{"charges": "+4/+3", "above_valence_band_eV": 0.3, "below_conduction_band_eV": 4.9}, {"charges": "+3/+2", "above_valence_band_eV": 1.36, "below_conduction_band_eV": 3.84}, {"charges": "+2/+1", "above_valence_band_eV": 3.06, "below_conduction_band_eV": 2.14}, {"charges": "+1/0", "above_valence_band_eV": 4.0, "below_conduction_band_eV": 1.21}, {"charges": "0/-1", "above_valence_band_eV": 4.42, "below_conduction_band_eV": 0.79}], "formation_energy_with_fermi_level_at_valence_band_top_eV": {"+4": -5.46, "+3": -5.16, "+2": -3.8, "+1": -0.73, "0": 3.26, "-1": 7.68}, "formation_energy_with_fermi_level_in_mid_gap_eV": 1.41, "growth_for_these_energies": {"favours_the_defect": "most", "chemical_potentials_from_elements_at_0_K_eV": {"Co": 0.0}, "in_equilibrium_with": ["elemental Co"]}, "unpaired_electrons": {"+4": 3, "+3": 2, "+2": 1, "+1": null, "0": 1, "-1": 0}}, "bader_charges": {"method": "Bader's partition of r²SCAN's density in our DFT code, on VASP's structures and spins, in units of e. They are usually much smaller than formal charges.", "by_the_cell's_charge": {"+4": {"guest": 1.54, "nearest_neighbours": [{"element": "O", "count": 4, "mean_charge": -1.14, "in_the_perfect_crystal": -1.32}]}, "+3": {"guest": 1.39, "nearest_neighbours": [{"element": "O", "count": 4, "mean_charge": -1.22, "in_the_perfect_crystal": -1.32}]}, "+2": {"guest": 1.1, "nearest_neighbours": [{"element": "O", "count": 4, "mean_charge": -1.27, "in_the_perfect_crystal": -1.32}]}, "+1": {"guest": 0.82, "nearest_neighbours": [{"element": "O", "count": 4, "mean_charge": -1.32, "in_the_perfect_crystal": -1.32}]}, "0": {"guest": 0.48, "nearest_neighbours": [{"element": "O", "count": 4, "mean_charge": -1.33, "in_the_perfect_crystal": -1.34}]}, "−1": {"guest": 0.14, "nearest_neighbours": [{"element": "O", "count": 3, "mean_charge": -1.32, "in_the_perfect_crystal": -1.33}]}}}, "second_code": {"method": "Our DFT code repeated the stable states in r²SCAN as single points on VASP's structures and spins, with its own PAW files and its own energies of the elements. It then searched each for a lower electronic state, with the spin free and the atoms held. The structures, the band edges, any change in a larger supercell and any hydrogen-like estimate are taken from the first calculation, so those aren't checked.", "levels_above_valence_band": {"(+4/+3)": {"VASP_eV": 0.3, "dft_eV": 0.33, "difference_as_percent_of_the_gap": 0.4}, "(+3/+2)": {"VASP_eV": 1.36, "dft_eV": 1.44, "difference_as_percent_of_the_gap": 1.4}, "(+2/+1)": {"VASP_eV": 3.06, "dft_eV": 3.11, "difference_as_percent_of_the_gap": 0.9}, "(+1/0)": {"VASP_eV": 4.0, "dft_eV": 4.04, "difference_as_percent_of_the_gap": 0.7}, "(0/−1)": {"VASP_eV": 4.42, "dft_eV": 4.45, "difference_as_percent_of_the_gap": 0.7}}, "formation_energy_from_the_elements_in_mid_gap": {"VASP_eV": 1.53, "dft_eV": 1.41, "difference_as_percent": -8.1}, "search_by_charge": {"+4": "It found no state more than 0.05 eV lower.", "+3": "It found no state more than 0.05 eV lower.", "+2": "It found no state more than 0.05 eV lower.", "+1": "It found no state more than 0.05 eV lower.", "0": "It found no state more than 0.05 eV lower.", "−1": "It found no state more than 0.05 eV lower."}}, "g0w0": {"method": "Our DFT code ran G₀W₀ from r²SCAN, without spin–orbit coupling, on the host's own cell, with a k-mesh of 3×3×3, and on the defect's closed shells, with the supercell's 72 sites and one k-point. A closed shell's quasiparticle gives the level with the atoms held, and our own code corrects that for the cell's size, taking its charge as a point. VASP's energy of the relaxation that follows is added where an electron leaves, and subtracted where one arrives. A level that takes several electrons at once is the mean of its steps. These levels weren't converged in the cell's size or checked against measurements, and a d or f level can depend strongly on the functional from which G₀W₀ starts.", "host's_gap_eV": 5.5, "levels": {"(0/−1)": {"r²SCAN's_level_as_percent_of_HSE06's_gap": 85, "G₀W₀'s_level_above_its_valence_band_eV": 4.44, "as_percent_of_its_gap": 81, "steps": [{"from_charge": -1, "to_charge": 0, "G₀W₀'s_level_with_the_atoms_held_eV": 3.63, "r²SCAN's_relaxation_energy_eV": 0.8, "change_in_a_larger_supercell_eV": 0.01}]}}}}, "HSE06": {"method": {"name": "HSE06 supercell at one k-point, with the atoms relaxed from where r²SCAN left them after a search in PBEsol, and also from where the other hybrid did, and corrected for its size, with r²SCAN's changes of energy in a larger supercell of 144 atoms", "program": "Our DFT code, after the semilocal runs in VASP 6.6.1, with our own scripts for the search, the relaxations and the size correction", "known_error": "As it's run here, against 9 measured levels of interstitials (all in Si or Ge), this method was 0.13 eV off on average, or 12% of the gap (28% at worst), where guessing mid-gap is 26% off. Any that it didn't find in the gap (2) count as at its edge. That missed our pass mark, since it lacked over a fifth of the levels. It gave no value for 1 more. The tests of the method as it's run here weren't blind: the calculation, and our rules for which values count, were refined after results on those cases had been seen, though nothing was fitted to them."}, "values": {"host_band_gap_eV": 5.29, "stable_charges": [3, 2, 1, 0, -1], "transition_levels": [{"charges": "+3/+2", "above_valence_band_eV": 1.25, "below_conduction_band_eV": 4.04}, {"charges": "+2/+1", "above_valence_band_eV": 3.09, "below_conduction_band_eV": 2.2}, {"charges": "+1/0", "above_valence_band_eV": 4.41, "below_conduction_band_eV": 0.87}, {"charges": "0/-1", "above_valence_band_eV": 4.95, "below_conduction_band_eV": 0.34}], "capture_of_a_carrier": {"charge_before": 1, "captures": "hole", "zero_phonon_line_eV": 3.09, "relaxation_energy_eV": 1.3, "mean_phonon_energy_meV": 64, "huang_rhys_factor": 20.2, "classical_barrier_to_nonradiative_capture_eV": 0.61, "emission_peak_if_radiative_eV": 1.79, "emission_width_at_300_K_eV": 0.74}}}, "DD-RSH-CAM": {"method": {"name": "DD-RSH-CAM supercell at one k-point, with the atoms relaxed from where r²SCAN left them after a search in PBEsol, and also from where the other hybrid did, and corrected for its size, with r²SCAN's changes of energy in a larger supercell of 144 atoms", "program": "Our DFT code, after the semilocal runs in VASP 6.6.1, with our own scripts for the search, the relaxations and the size correction", "known_error": "As it's run here, against 9 measured levels of interstitials (all in Si or Ge), this method was 0.23 eV off on average, or 20% of the gap (54% at worst), and mostly too high, where guessing mid-gap is 26% off. Any that it didn't find in the gap (2) count as at its edge. That missed our pass mark, since it lacked over a fifth of the levels. It gave no value for 1 more. The tests of the method as it's run here weren't blind: the calculation, and our rules for which values count, were refined after results on those cases had been seen, though nothing was fitted to them."}, "values": {"host_band_gap_eV": 6.33, "stable_charges": [4, 3, 2, 1, 0, -1], "transition_levels": [{"charges": "+4/+3", "above_valence_band_eV": 0.09, "below_conduction_band_eV": 6.24}, {"charges": "+3/+2", "above_valence_band_eV": 1.45, "below_conduction_band_eV": 4.88}, {"charges": "+2/+1", "above_valence_band_eV": 4.39, "below_conduction_band_eV": 1.94}, {"charges": "+1/0", "above_valence_band_eV": 5.53, "below_conduction_band_eV": 0.8}, {"charges": "0/-1", "above_valence_band_eV": 5.6, "below_conduction_band_eV": 0.73}], "capture_of_a_carrier": {"charge_before": 1, "captures": "hole", "zero_phonon_line_eV": 4.39, "relaxation_energy_eV": 1.06, "mean_phonon_energy_meV": 66, "huang_rhys_factor": 15.9, "classical_barrier_to_nonradiative_capture_eV": 2.63, "emission_peak_if_radiative_eV": 3.33, "emission_width_at_300_K_eV": 0.67}}}}, "formation_energy_from_the_elements_in_mid_gap": {"about": "The guest comes from its element at 0 K, and any atom that it replaces returns to its own, so no compound limits their chemical potentials. The Fermi level is in the middle of HSE06's gap, and each method has its own lowest charge there. The elements have r²SCAN's structures and magnetic orders in each method, but for weak moments and moves worth under 0.05 eV, and any change that r²SCAN found in a larger supercell is added in each. Unless it's noted otherwise, the r²SCAN and rev-vdW-DF2 values are VASP's, shifted by our DFT code's difference from it on single points in r²SCAN. The HSE06 value comes from the same code and supercells as its levels, with no dispersion forces. The rev-vdW-DF2 value comes from single points in VASP on r²SCAN's structures and spins, at each charge within 0.5 eV of the lowest in r²SCAN. HSE06's and rev-vdW-DF2's formation energies haven't been checked against measurements. HSE06's value rests on elemental Co, and a hybrid is poorly suited to a magnetic metal.", "r²SCAN": {"program": "VASP, shifted towards our DFT code", "charge": 2, "energy_eV": 1.41}, "HSE06": {"program": "our DFT code", "charge": 2, "energy_eV": 0.81, "by_charge_with_fermi_level_at_valence_band_top_eV": {"+3": -5.73, "+2": -4.48, "+1": -1.39, "0": 3.02, "−1": 7.97}}, "rev-vdW-DF2": {"program": "VASP, shifted towards our DFT code", "charge": 2, "energy_eV": 1.91}, "agreement": {"on_the_sign": "they agree", "spread_eV": 1.1, "spread_as_percent_of_the_mean_size": 80}}, "explaining_quantities": {"about": "These are for the first supercell, and the charges that came out stable, except those whose energy is only an estimate. Each functional relaxes from the last one's structure, and stops once it's predicted to gain under 8 meV more (16 in r²SCAN, after its first step), so distances may be a few hundredths of an Å off its own minimum, or still the last one's. One k-point can split bonds that should be equal, by as much as 6% for a soft centre in a narrow gap, and so a splitting of that size doesn't show a real distortion. A guest's move off its site may be false too. Orbitals are Kohn–Sham ones at the supercell's one k-point, which misses the band edges, and count from that functional's own valence-band top with no correction for the cell's charge, so they aren't transition levels. The nearest atoms needn't all be bonded.", "host_band_edges_on_r²SCAN's_structure_with_the_mean_potentials_aligned": {"r²SCAN": {"valence_band_top_eV": 0.0, "conduction_band_bottom_eV": 4.15}, "HSE06": {"valence_band_top_eV": -0.7, "conduction_band_bottom_eV": 4.51}}, "host_static_permittivity_in_r²SCAN_principal_values": [16.5, 21.0, 22.8], "r²SCAN": {"moments_and_shares": "within VASP's atomic spheres", "by_charge": {"+4": {"nearest_atoms_Å": {"O": [1.77, 1.77, 1.83, 1.83]}, "largest_move_of_a_host_atom_Å": 0.38, "the_cell's_moment_μB": 3, "moment_on_the_guest_μB": 2.09, "highest_filled_orbital": {"eV": -0.16, "percent_on_the_guest": 0}, "lowest_empty_orbital": {"eV": 0.32, "percent_on_the_guest": 56}}, "+3": {"nearest_atoms_Å": {"O": [1.82, 1.82, 1.83, 1.84]}, "largest_move_of_a_host_atom_Å": 0.33, "the_cell's_moment_μB": 2, "moment_on_the_guest_μB": 1.77, "highest_filled_orbital": {"eV": 0.11, "percent_on_the_guest": 57}, "lowest_empty_orbital": {"eV": 1.39, "percent_on_the_guest": 80}}, "+2": {"nearest_atoms_Å": {"O": [1.87, 1.87, 1.89, 1.89]}, "largest_move_of_a_host_atom_Å": 0.27, "the_cell's_moment_μB": 1, "moment_on_the_guest_μB": 1.01, "highest_filled_orbital": {"eV": 1.04, "percent_on_the_guest": 78}, "lowest_empty_orbital": {"eV": 2.94, "percent_on_the_guest": 89}}, "+1": {"is_settled": false, "nearest_atoms_Å": {"O": [1.99, 2.0, 2.02, 2.02], "Zr": [2.49]}, "largest_move_of_a_host_atom_Å": 0.22, "the_cell's_moment_μB": 2, "moment_on_the_guest_μB": 1.88, "highest_filled_orbital": {"eV": 2.24, "percent_on_the_guest": 68}, "lowest_empty_orbital": {"eV": 4.03, "percent_on_the_guest": 72}}, "0": {"nearest_atoms_Å": {"O": [1.9, 1.96, 2.01, 2.1]}, "largest_move_of_a_host_atom_Å": 0.21, "the_cell's_moment_μB": 1, "moment_on_the_guest_μB": 1.31, "highest_filled_orbital": {"eV": 2.61, "percent_on_the_guest": 52}, "lowest_empty_orbital": {"eV": 4.11, "percent_on_the_guest": 62}}, "-1": {"nearest_atoms_Å": {"O": [1.88, 1.94, 2.0, 2.31]}, "largest_move_of_a_host_atom_Å": 0.24, "the_cell's_moment_μB": 0, "highest_filled_orbital": {"eV": 2.96, "percent_on_the_guest": 85}, "lowest_empty_orbital": {"eV": 4.34, "percent_on_the_guest": 1}}}}, "HSE06": {"moments_and_shares": "Hirshfeld's and Voronoi's, in our DFT code", "by_charge": {"+3": {"nearest_atoms_Å": {"O": [1.81, 1.81, 1.84, 1.84]}, "largest_move_of_a_host_atom_Å": 0.34, "the_cell's_moment_μB": 2, "moment_on_the_guest_μB": 1.84, "highest_filled_orbital": {"eV": -0.12, "percent_on_the_guest": 2}, "lowest_empty_orbital": {"eV": 3.15, "percent_on_the_guest": 76}}, "+2": {"nearest_atoms_Å": {"O": [1.87, 1.87, 1.89, 1.89]}, "largest_move_of_a_host_atom_Å": 0.27, "the_cell's_moment_μB": 1, "moment_on_the_guest_μB": 0.98, "highest_filled_orbital": {"eV": 0.36, "percent_on_the_guest": 59}, "lowest_empty_orbital": {"eV": 4.95, "percent_on_the_guest": 72}}, "+1": {"nearest_atoms_Å": {"O": [1.99, 2.0, 2.04, 2.04], "Zr": [2.48, 2.49]}, "largest_move_of_a_host_atom_Å": 0.22, "the_cell's_moment_μB": 2, "moment_on_the_guest_μB": 1.89, "highest_filled_orbital": {"eV": 1.81, "percent_on_the_guest": 78}, "lowest_empty_orbital": {"eV": 5.29, "percent_on_the_guest": 6}}, "0": {"nearest_atoms_Å": {"O": [1.92, 1.98, 2.01, 2.14]}, "largest_move_of_a_host_atom_Å": 0.23, "the_cell's_moment_μB": 1, "moment_on_the_guest_μB": 1.49, "highest_filled_orbital": {"eV": 3.23, "percent_on_the_guest": 33}, "lowest_empty_orbital": {"eV": 5.43, "percent_on_the_guest": 6}}, "-1": {"nearest_atoms_Å": {"O": [1.87, 1.93, 2.02, 2.3]}, "largest_move_of_a_host_atom_Å": 0.27, "the_cell's_moment_μB": 0, "highest_filled_orbital": {"eV": 3.0, "percent_on_the_guest": 48}, "lowest_empty_orbital": {"eV": 5.47, "percent_on_the_guest": 1}}}}, "DD-RSH-CAM": {"moments_and_shares": "Hirshfeld's and Voronoi's, in our DFT code", "by_charge": {"+4": {"nearest_atoms_Å": {"O": [1.75, 1.75, 1.82, 1.82]}, "largest_move_of_a_host_atom_Å": 0.4, "the_cell's_moment_μB": 3, "moment_on_the_guest_μB": 2.9, "highest_filled_orbital": {"eV": -0.16, "percent_on_the_guest": 0}, "lowest_empty_orbital": {"eV": 2.33, "percent_on_the_guest": 23}}, "+3": {"nearest_atoms_Å": {"O": [1.82, 1.82, 1.82, 1.82]}, "largest_move_of_a_host_atom_Å": 0.35, "the_cell's_moment_μB": 2, "moment_on_the_guest_μB": 2.07, "highest_filled_orbital": {"eV": -0.14, "percent_on_the_guest": 0}, "lowest_empty_orbital": {"eV": 4.32, "percent_on_the_guest": 44}}, "+2": {"nearest_atoms_Å": {"O": [1.93, 1.93, 1.97, 1.97]}, "largest_move_of_a_host_atom_Å": 0.3, "the_cell's_moment_μB": 3, "moment_on_the_guest_μB": 2.71, "highest_filled_orbital": {"eV": 0.28, "percent_on_the_guest": 16}, "lowest_empty_orbital": {"eV": 6.34, "percent_on_the_guest": 11}}, "+1": {"nearest_atoms_Å": {"O": [1.98, 1.98, 2.05, 2.06]}, "largest_move_of_a_host_atom_Å": 0.22, "the_cell's_moment_μB": 2, "moment_on_the_guest_μB": 2.04, "highest_filled_orbital": {"eV": 2.18, "percent_on_the_guest": 67}, "lowest_empty_orbital": {"eV": 6.28, "percent_on_the_guest": 6}}, "0": {"nearest_atoms_Å": {"O": [1.95, 2.0, 2.03, 2.15]}, "largest_move_of_a_host_atom_Å": 0.24, "the_cell's_moment_μB": 1, "moment_on_the_guest_μB": 1.78, "highest_filled_orbital": {"eV": 3.93, "percent_on_the_guest": 22}, "lowest_empty_orbital": {"eV": 6.38, "percent_on_the_guest": 10}}, "-1": {"nearest_atoms_Å": {"O": [1.99, 2.02, 2.14, 2.16]}, "largest_move_of_a_host_atom_Å": 0.33, "the_cell's_moment_μB": 2, "moment_on_the_guest_μB": 1.96, "highest_filled_orbital": {"eV": 4.48, "percent_on_the_guest": 20}, "lowest_empty_orbital": {"eV": 6.5, "percent_on_the_guest": 0}}}}}, "structure": {"host": {"relaxed_in": "r²SCAN", "relaxed_by": "our DFT code", "cell": {"a": 5.153, "b": 5.225, "c": 5.33, "beta": 99.41}, "sites": [["Zr", "4e", 0.2239, 0.0421, 0.2903], ["O", "4e", 0.0504, 0.7427, 0.5221], ["O", "4e", 0.4311, 0.167, 0.6554]], "starting_structure": "a measured one from the Crystallography Open Database"}, "defect_in_r²SCAN": {"supercell_vectors_Å": [[6.014, -5.225, -5.27], [6.014, 5.225, -5.27], [3.43, 0.0, 10.51]], "the_16_nearest_atoms_from_the_guest_by_charge_Å": {"+4": [["O", -0.07, 0.77, -1.59], ["O", 0.06, -0.78, 1.58], ["O", -0.49, 1.57, 0.8], ["O", 0.48, -1.58, -0.8], ["O", 2.26, 1.19, -0.12], ["O", -2.29, -1.2, 0.12], ["Zr", 2.0, -0.25, -1.7], ["Zr", -2.02, 0.24, 1.69], ["Zr", -1.36, 2.52, -1.11], ["Zr", 1.35, -2.53, 1.11], ["O", 2.86, -1.32, 0.05], ["O", -2.87, 1.3, -0.05], ["Zr", 1.31, 2.84, 1.13], ["Zr", -1.32, -2.85, -1.13], ["O", 1.87, 1.33, 2.52], ["O", -1.88, -1.34, -2.52]], "+3": [["O", 0.44, -1.58, -0.79], ["O", -0.48, 1.57, 0.78], ["O", 0.0, -0.81, 1.64], ["O", -0.04, 0.8, -1.66], ["Zr", 1.94, -0.23, -1.71], ["O", 2.29, 1.22, -0.14], ["Zr", -1.98, 0.2, 1.68], ["O", -2.35, -1.25, 0.13], ["Zr", 1.3, -2.5, 1.11], ["Zr", -1.34, 2.47, -1.13], ["O", 2.82, -1.3, 0.05], ["O", -2.86, 1.28, -0.07], ["Zr", 1.29, 2.84, 1.11], ["Zr", -1.33, -2.85, -1.12], ["O", 1.86, 1.33, 2.5], ["O", -1.91, -1.35, -2.51]], "+2": [["O", 0.46, -1.63, -0.8], ["O", -0.48, 1.63, 0.8], ["O", 0.01, -0.82, 1.7], ["O", -0.02, 0.82, -1.71], ["Zr", 1.89, -0.21, -1.67], ["Zr", -1.9, 0.2, 1.67], ["O", 2.33, 1.25, -0.13], ["O", -2.34, -1.26, 0.13], ["Zr", -1.3, 2.44, -1.11], ["Zr", 1.29, -2.45, 1.11], ["O", 2.84, -1.28, 0.07], ["O", -2.85, 1.27, -0.07], ["Zr", 1.29, 2.84, 1.11], ["Zr", -1.3, -2.85, -1.11], ["O", 1.88, 1.34, 2.5], ["O", -1.89, -1.34, -2.5]], "+1, not settled": [["O", 0.54, -1.72, -0.86], ["O", -0.49, 1.74, 0.86], ["O", 0.02, -0.86, 1.83], ["O", 0.02, 0.91, -1.81], ["Zr", -1.82, 0.24, 1.68], ["Zr", 1.86, -0.18, -1.66], ["O", -2.31, -1.23, 0.14], ["O", 2.36, 1.28, -0.12], ["Zr", 1.3, -2.4, 1.11], ["Zr", -1.25, 2.44, -1.09], ["O", -2.83, 1.3, -0.06], ["O", 2.87, -1.25, 0.09], ["Zr", -1.24, -2.83, -1.11], ["Zr", 1.28, 2.87, 1.12], ["O", -1.86, -1.31, -2.49], ["O", 1.91, 1.36, 2.51]], "0": [["O", -0.89, -1.39, 0.95], ["O", 1.45, 0.86, -1.01], ["O", -1.41, 1.43, 0.01], ["O", 1.01, 0.94, 1.59], ["Zr", 0.42, 2.54, 0.22], ["Zr", -2.6, -0.2, 0.67], ["Zr", 0.89, -0.67, -2.46], ["Zr", 2.63, -0.24, 0.62], ["Zr", 0.47, -2.76, 0.15], ["O", -0.89, 0.43, -2.65], ["O", -0.29, -2.23, -1.79], ["O", 2.16, -1.75, -0.87], ["Zr", -0.03, -0.66, 2.88], ["O", 1.55, -1.75, 1.88], ["O", -1.76, 0.4, 2.56], ["Zr", -2.08, 1.99, -2.01]], "-1": [["O", -0.84, -1.36, 0.99], ["O", 1.45, 0.89, -0.94], ["O", -1.35, 1.48, 0.01], ["O", 1.12, 1.06, 1.73], ["Zr", 0.84, -0.62, -2.38], ["Zr", 0.46, 2.55, 0.27], ["Zr", -2.52, -0.17, 0.66], ["Zr", 2.61, -0.19, 0.66], ["Zr", 0.5, -2.7, 0.14], ["O", -0.88, 0.52, -2.71], ["O", 2.21, -1.72, -0.83], ["Zr", 0.02, -0.6, 2.88], ["O", -0.24, -2.3, -1.83], ["O", 1.6, -1.71, 1.91], ["O", -1.72, 0.46, 2.57], ["Zr", -2.05, 2.04, -1.98]]}}}, "notes": {"on all the methods": ["Charges from +5 to −1 were calculated, in a supercell of 72 atoms whose images lie 9.6 Å apart. There, at one mean-value k-point, away from Γ, VASP relaxed 131 defect structures with PBEsol, and then, with r²SCAN, the best at each charge that the defect held. A relaxation stops, often at its first step in the second functional, once it is predicted to gain under 4 meV more in the first or 8 meV in the second (16 after its first step), and that gain is counted. One that runs out of steps may have up to 50 meV left. The size correction (after Kumagai and Oba) uses a static permittivity of 17 to 23 by axis. Of the structures in PBEsol, 72 began from random places, at charges of +4, +3, +2, +1, 0 and −1. Where PBEsol left other forms near the best there, the lowest few were relaxed in r²SCAN too. Last, four in PBEsol began from the best structure of a nearby charge. That stage found no clearly lower state that is counted. Since the first supercell's size can decide between close structures, one more of them, at a charge of +4, was relaxed in r²SCAN in a larger one too. No clearly lower state came of that.", "Only its likeliest places and some random ones were calculated, so a lower one may have been missed.", "A guest that takes a host atom's site, and leaves that atom between the others, can count as this defect too, but the search often misses such forms. The values aren't compared with those of the two as separate defects, which may cost less.", "Only the nearest neighbours are listed, so longer bonds may be left out.", "Every value leaves out spin–orbit coupling, which in r²SCAN hardly changes the host's gap.", "The host was relaxed with its symmetry kept. On a coarser k-mesh that both codes took, VASP's gap with the supercell's PAW files differs from our DFT code's in HSE06 by +0.003 eV (+0.1%), and in DD-RSH-CAM by +0.014 eV (+0.2%).", "DD-RSH-CAM's share of exact exchange comes from the electronic permittivity in r²SCAN, and wasn't made self-consistent. Fitted to the screening in the random-phase approximation on r²SCAN's bands, its inverse range is 1.47 Å⁻¹.", "The search can still miss a lower structure. In 91 settled defects of a random sample, twelve further random starting structures at each charge that they held lowered the least energy at some Fermi level by over 0.1 eV in 11, in r²SCAN's first supercell. The median of those falls was 0.4 eV (17% of the gap), and the largest 1.9 eV. Counting unstable charges too, 27 of 424 states fell by over 0.1 eV. This record's values include no such further random structures.", "To scale any error here, 0.1 eV is 1.9% of this crystal's gap in HSE06. The tests and other runs of ours that the methods' notes cite mostly used earlier builds of the programs."], "on r²SCAN": ["Aligned by the mean electrostatic potential, HSE06's valence-band top lies 0.70 eV below r²SCAN's, and its conduction-band bottom 0.36 eV above r²SCAN's, whose gap is 4.15 eV with the supercell's settings. Unless it is said below, a deep level stays put while those edges move, so its depth changes by that edge's shift.", "With r²SCAN, VASP also relaxed the states that are stable or nearly so in a larger supercell, of 144 atoms whose images lie 12.5 Å apart, and corrected them likewise. That changed their energies by +0.05 eV at +4, +0.02 eV at +3, −0.01 eV at +2, −0.01 eV at +1, 0.00 eV at 0 and +0.01 eV at −1. The results include those changes, while the structures and the relaxation that follows a capture are the first cell's. Any other charge takes the change of the nearest one that was repeated.", "At a charge of +3, with two unpaired electrons and 90% of the atoms' spin on one Co, it has 4 O at 1.83 Å. At a charge of +2, with one unpaired electron and 89% of the atoms' spin on one Co, it has 4 O at 1.88 Å. At a charge of +4, with three unpaired electrons and 72% of the atoms' spin on one Co, it has 4 O at 1.77 to 1.83 Å. At a charge of +1, with two unpaired electrons and 88% of the atoms' spin on one Co, it has 4 O at 1.99 to 2.02 Å. At a charge of 0, with one unpaired electron and 77% of the atoms' spin on one Co, it has 4 O at 1.90 to 2.10 Å.", "Of that relaxation, 0.34 eV is the correction for the cell's size, mostly for the ions' polarisation beyond it. The motion and its forces are only those within the cell. By the forces that set off that motion, the phonons' mean energy is 63 meV, and so the Huang–Rhys factor is 17. That makes the band 0.62 eV wide at half its height in the cold, and 0.67 eV at 300 K. The two states' parabolas cross 0.89 eV up, which is the classical barrier to capture without light. Any error in HSE06's gap passes into these energies. Stiff modes rule the phonons' mean energy, so the Huang–Rhys factor is a lower bound. This isn't the light of a transition within Co's own d or f shells, which wasn't calculated. The hole is taken from its band's edge, though by this method it first traps itself in this crystal, by 0.38 eV, which would lower the zero-phonon line by as much. In our tests of an earlier version of this method in GaN, emission peaks were 0.15 to 0.9 eV too low, or 4 to 26% of its gap.", "Where Co has a partly filled d or f shell, its levels are less sure, since r²SCAN misplaces such a shell. The spin isn't settled, since in the first supercell, with no unpaired electrons the charge of +1 lies only about 0.08 eV higher than with two.", "With the Fermi level less than 1.90 eV above the valence-band top its energy is below zero, so it would form until it had pushed the Fermi level back.", "The size correction reaches 2.2 eV in the first supercell, so the energy at a charge of +4 is less sure. The level (+4/+3) lies inside r²SCAN's own valence band, and would leave the gap if it moved with that edge to HSE06's. By this method, the last hole at a charge of +4 is bound hardly more deeply, if at all, than one that traps itself in the perfect crystal, which gains 0.38 eV with its self-interaction avoided. So it may belong or pass to the host, and that charge may not be stable. Its structure at a charge of −1 isn't described here, and may differ by bonds that are broken or made. HSE06 often makes so wide a gap too narrow, by a few tenths of an eV or, in the widest, by over 2 eV, so levels may lie further from one edge or both than is given, and one just inside the true gap may be missed. The edges' error also passes into the formation energies of charged states, and of those with a shallow or localised carrier.", "The chemical potentials rest on energies at 0 K in r²SCAN, by our DFT code, of the elements, the host and any competing phases, each relaxed within its symmetry and searched for lower magnetic states in small cells. Those phases were picked from lists of known and predicted crystals by earlier calculations and learned potentials' estimates, so one may have been missed. Unmeasured cells that seem to be only the host with a little of the guest weren't counted."], "on HSE06": ["Our DFT code then relaxed the perfect cell and ten of the defect's structures in HSE06, on the same lattice. The perfect cell's atoms moved by up to 0.01 Å, which gained 0.04 eV, and the defect's structures were given the same moves beforehand. The valence-band top and the gap of 5.29 eV are HSE06's by our DFT code for the crystal's own cell, whose atoms were relaxed likewise, but on a k-mesh and with its symmetry kept. That widened the gap by 0.08 eV.", "At each structure's end our DFT code searched for a lower electronic state, with the net spin free. The atoms were held in that search, so it can miss a state that is lower only once they have moved. For the states that count it found none more than 0.03 eV lower.", "At a charge of +2 the defect was also relaxed from the structure and spin that it has in DD-RSH-CAM, which gave no clearly lower state that it holds tightly. At a charge of −1 the defect was also relaxed from the structure and spin that it has in DD-RSH-CAM, which gave no clearly lower state that it holds tightly.", "With r²SCAN, VASP also relaxed the states that are stable or nearly so in a larger supercell, of 144 atoms whose images lie 12.5 Å apart, and corrected them likewise. That changed their energies by +0.05 eV at +4, +0.02 eV at +3, −0.01 eV at +2, −0.01 eV at +1, 0.00 eV at 0 and +0.01 eV at −1. HSE06 wasn't run in that cell, and its energies at those charges are given the same changes. Any other charge takes the change of the nearest one that was repeated.", "As the Fermi level rises through the gap, the defect's charge goes from +3 to +2, then +1, then 0, then −1. (+3/+2) lies 1.25 eV above the valence-band top and 4.04 eV below the conduction-band bottom. (+2/+1) lies 3.09 eV above the valence-band top and 2.20 eV below the conduction-band bottom. (+1/0) lies 4.41 eV above the valence-band top and 0.87 eV below the conduction-band bottom. (0/−1) lies 4.95 eV above the valence-band top and 0.34 eV below the conduction-band bottom.", "At a charge of +3, with two unpaired electrons and 92% of the atoms' spin on one Co, it has 4 O at 1.81 to 1.84 Å. At a charge of +2, with one unpaired electron and 91% of the atoms' spin on one Co, it has 4 O at 1.87 to 1.89 Å. At a charge of +1, with two unpaired electrons and 88% of the atoms' spin on one Co, it has 4 O at 1.99 to 2.04 Å. At a charge of 0, with one unpaired electron and 70% of the atoms' spin on one Co, it has 4 O at 1.92 to 2.14 Å. At a charge of −1, it has 3 O at 1.87 to 2.02 Å.", "The defect's own relaxation in HSE06 gained 0.07 eV at +4, 0.02 eV at +3, 0.01 eV at +2, 0.01 eV at +1, 0.03 eV at 0 and 0.06 eV at −1.", "At a charge of +1 the defect can capture a hole from the valence-band top, which frees 3.09 eV. The atoms then move, by 1.7 amu^½ Å in mass-weighted distance, and give 1.30 eV to phonons, so the emission peaks at 1.79 eV. Of that relaxation, 0.34 eV is the correction for the cell's size, mostly for the ions' polarisation beyond it. The motion and its forces are only those within the cell. By the forces that set off that motion, the phonons' mean energy is 64 meV, and so the Huang–Rhys factor is 20. That makes the band 0.68 eV wide at half its height in the cold, and 0.74 eV at 300 K. The two states' parabolas cross 0.61 eV up, which is the classical barrier to capture without light. Any error in HSE06's gap passes into these energies. Stiff modes rule the phonons' mean energy, so the Huang–Rhys factor is a lower bound. This isn't the light of a transition within Co's own d or f shells, which wasn't calculated. This hybrid's light, as it's calculated here, wasn't checked against measurement.", "Where Co has a partly filled d or f shell, its levels are less sure, since its starting structures and spins come from semilocal functionals, and a hybrid too can misplace such a shell.", "HSE06 often makes so wide a gap too narrow, by a few tenths of an eV or, in the widest, by over 2 eV, so levels may lie further from one edge or both than is given, and one just inside the true gap may be missed."], "on DD-RSH-CAM": ["Our DFT code then relaxed the perfect cell and ten of the defect's structures in DD-RSH-CAM, on the same lattice. The perfect cell's atoms moved by up to 0.06 Å, which gained 0.17 eV, and the defect's structures were given the same moves beforehand. The valence-band top and the gap of 6.33 eV are DD-RSH-CAM's by our DFT code for the crystal's own cell, whose atoms were relaxed likewise, but on a k-mesh and with its symmetry kept. That widened the gap by 0.17 eV. DD-RSH-CAM's share of exact exchange falls from 100% at short range to 21% at long range, which is the inverse of the crystal's electronic permittivity, and is half way between at 0.3 Å. Where a band edge is made of d levels whose shell isn't full, DD-RSH-CAM's gap can be far too wide: by 1 to 3 eV in the monoxides from MnO to NiO (Liu et al., 2020, J. Phys.: Condens. Matter 32, 015502). In our tests it is 0.7 eV too wide in TiO₂, whose shell is empty, and in LiCoO₂, whose cobalt has no moment, it is 6.5 eV where HSE06 gives 4.2.", "At each structure's end our DFT code searched for a lower electronic state, with the net spin free. The atoms were held in that search, so it can miss a state that is lower only once they have moved. At a charge of +2 the state that counts is that search's, with three unpaired electrons, and lies 0.61 eV below the state with one unpaired electron from which the search began, which is part of its gain on relaxing. At a charge of −1 the state that counts is that search's, with two unpaired electrons, and lies 1.24 eV below the state with no net spin from which the search began, which is part of its gain on relaxing.", "At a charge of +2 the defect was also relaxed from the structure and spin that it has in HSE06, which gave no clearly lower state that it holds tightly. At a charge of −1 the defect was also relaxed from the structure and spin that it has in HSE06, which gave no clearly lower state that it holds tightly.", "With r²SCAN, VASP also relaxed the states that are stable or nearly so in a larger supercell, of 144 atoms whose images lie 12.5 Å apart, and corrected them likewise. That changed their energies by +0.05 eV at +4, +0.02 eV at +3, −0.01 eV at +2, −0.01 eV at +1, 0.00 eV at 0 and +0.01 eV at −1. DD-RSH-CAM wasn't run in that cell, and its energies at those charges are given the same changes. Any other charge takes the change of the nearest one that was repeated.", "As the Fermi level rises through the gap, the defect's charge goes from +4 to +3, then +2, then +1, then 0, then −1. (+4/+3) lies 0.09 eV above the valence-band top and 6.24 eV below the conduction-band bottom. (+3/+2) lies 1.45 eV above the valence-band top and 4.88 eV below the conduction-band bottom. (+2/+1) lies 4.39 eV above the valence-band top and 1.94 eV below the conduction-band bottom. (+1/0) lies 5.53 eV above the valence-band top and 0.80 eV below the conduction-band bottom. (0/−1) lies 5.60 eV above the valence-band top and 0.73 eV below the conduction-band bottom.", "That puts (+4/+3) 4.90 eV, (+3/+2) 3.84 eV, (+2/+1) 2.14 eV, (+1/0) 1.21 eV and (0/−1) 0.79 eV below HSE06's conduction-band bottom.", "At a charge of +3, with two unpaired electrons and 90% of the atoms' spin on one Co, it has 4 O at 1.82 Å. At a charge of +4, with three unpaired electrons and 85% of the atoms' spin on one Co, it has 4 O at 1.75 to 1.82 Å. At a charge of +1, with two unpaired electrons and 88% of the atoms' spin on one Co, it has 4 O at 1.98 to 2.06 Å. At a charge of 0, with one unpaired electron and 67% of the atoms' spin on one Co, it has 4 O at 1.95 to 2.15 Å.", "The defect's own relaxation in DD-RSH-CAM gained 0.20 eV at +4, 0.15 eV at +3, 0.72 eV at +2, 0.04 eV at +1, 0.08 eV at 0 and 1.59 eV at −1.", "At a charge of +1 the defect can capture a hole from the valence-band top, which frees 4.39 eV. The atoms then move, by 1.8 amu^½ Å in mass-weighted distance, and give 1.06 eV to phonons, so the emission peaks at 3.33 eV. Of that relaxation, 0.35 eV is the correction for the cell's size, mostly for the ions' polarisation beyond it. The motion and its forces are only those within the cell. By the forces that set off that motion, the phonons' mean energy is 66 meV, and so the Huang–Rhys factor is 16. That makes the band 0.62 eV wide at half its height in the cold, and 0.67 eV at 300 K. The two states' parabolas cross 2.6 eV up, which is the classical barrier to capture without light. Any error in DD-RSH-CAM's gap passes into these energies. Stiff modes rule the phonons' mean energy, so the Huang–Rhys factor is a lower bound. This isn't the light of a transition within Co's own d or f shells, which wasn't calculated. This hybrid's light, as it's calculated here, wasn't checked against measurement.", "Where Co has a partly filled d or f shell, its levels are less sure, since its starting structures and spins come from semilocal functionals, and a hybrid too can misplace such a shell. That near the valence-band top, and at so high a charge, (+4/+3) may not lie in the gap at all, given the error of the correction for the cell's size.", "The charge 0 is stable by only 0.03 eV, which is within this method's error, so it may not be stable at all. In the study in r²SCAN, the last hole at a charge of +4 is bound hardly more deeply, if at all, than one that traps itself in the perfect crystal, which gains 0.38 eV with its self-interaction avoided. So it may belong or pass to the host, and that charge may not be stable."]}, "run_times": ["HSE06 single point, with a search for lower states, in our DFT code (72 atoms): 16 s on one H200.", "HSE06 relaxation, with a search for lower states, in our DFT code (72 atoms): 21 s on one H200.", "HSE06 band edges of the host in our DFT code (12 atoms): 12 s on 16 vCPUs (AMD EPYC).", "HSE06 relaxation of the host's own cell in our DFT code (12 atoms): 41 s on 8 vCPUs (AMD EPYC).", "HSE06 band edges of the host in our DFT code (12 atoms): 31 s on 8 vCPUs (Intel Xeon).", "HSE06 relaxation, with a search for lower states, in our DFT code, 10 runs (73 atoms): 880 to 3,635 s each on 8 vCPUs (AMD EPYC, Intel Xeon).", "DD-RSH-CAM single point, with a search for lower states, in our DFT code (72 atoms): 27 s on one H200.", "DD-RSH-CAM relaxation, with a search for lower states, in our DFT code (72 atoms): 20 s on one H200.", "DD-RSH-CAM band edges of the host in our DFT code (12 atoms): 20 s on 16 vCPUs (AMD EPYC).", "DD-RSH-CAM relaxation of the host's own cell in our DFT code (12 atoms): 230 s on 8 vCPUs (Intel Xeon).", "DD-RSH-CAM band edges of the host in our DFT code (12 atoms): 51 s on 8 vCPUs (AMD EPYC).", "DD-RSH-CAM relaxation, with a search for lower states, in our DFT code, 10 runs (73 atoms): 2,282 to 14,000 s each on 8 vCPUs (AMD EPYC, Intel Xeon).", "HSE06 single point, with a search for lower states, in our DFT code (73 atoms): 2,276 s on 8 vCPUs (Intel Xeon).", "DD-RSH-CAM single point, with a search for lower states, in our DFT code (73 atoms): 3,206 s on 8 vCPUs (Intel Xeon).", "HSE06 single point of a reference in our DFT code (2 atoms): 372 s on 8 vCPUs (AMD EPYC).", "r²SCAN single point, with a search for lower states, in our DFT code, 7 runs (72 to 73 atoms): 62 to 342 s each on 8 vCPUs (AMD EPYC, Intel Xeon).", "r²SCAN single point of a reference in our DFT code (2 atoms): 17 s on 8 vCPUs (AMD EPYC).", "G₀W₀ of the host in our DFT code (12 atoms): 22 s on 16 vCPUs (AMD EPYC).", "G₀W₀ of a doped supercell in our DFT code (73 atoms): 59 s on 16 vCPUs (Intel Xeon)."]}